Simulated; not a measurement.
{"formula": "BeSiP2", "space_group": "I-42d", "property": "Seebeck coefficient against doping and temperature", "of": {"carriers": "holes"}, "method": {"name": "Boltzmann equation at a constant relaxation time, on HSE06's bands with spin–orbit coupling, as our own script fitted them to its levels and r²SCAN's", "program": "The DFT code and BoltzTraP2 26.3.1"}, "notes": ["BoltzTraP2 interpolated the bands from 354 k-points that symmetry leaves distinct, and misses further points near the edges by about 2 meV.", "Each mass is that of one parabolic band with as many holes and the same conductivity or Seebeck coefficient.", "The values without an axis are for grains of all orientations side by side.", "While one sign of carrier conducts, the coefficient depends on how the relaxation time changes with energy, and not on its length. The second set of values has scattering in proportion to the density of states, which in doped crystals missed measurements by more, nearly always falling short, and sometimes had the wrong sign.", "The highest power factor is sought among the dopings of 10¹⁷ to 10²¹ per cm³ that give the coefficient the carriers' own sign, and leave the Fermi level within 0.5 eV of the gap.", "Doping only moves the Fermi level in the static crystal's bands, which is crude at 10²¹ per cm³. Phonon drag and polarons are left out, and whether the crystal can be so doped or so heated isn't calculated.", "The remaining notes are on the crystal's structure and ground state.", "The gap in r²SCAN is typically 20 to 30% too narrow, by our tests."], "caution": "Some of these results are doubtful; see the notes after them.", "values": {"net_doping_per_cm3": [1e+18, 1e+19, 1e+20, 1e+21], "seebeck_coefficient_microvolt_per_K": {"300 K": [538, 342, 166, 46], "600 K": [638, 441, 249, 88], "900 K": [692, 494, 298, 123]}, "seebeck_coefficient_with_scattering_by_density_of_states_microvolt_per_K": {"300 K": [452, 262, 114, 27], "600 K": [572, 376, 194, 57], "900 K": [634, 436, 245, 84]}, "seebeck_coefficient_by_axis_microvolt_per_K": {"a": {"300 K": [538, 343, 167, 46], "600 K": [638, 441, 249, 88], "900 K": [692, 494, 299, 123]}, "c": {"300 K": [537, 342, 166, 46], "600 K": [638, 441, 249, 88], "900 K": [692, 494, 298, 123]}}, "conductivity_over_relaxation_time_1e18_per_ohm_m_s": {"300 K": [0.058, 0.58, 5.9, 58], "600 K": [0.059, 0.59, 5.9, 57], "900 K": [0.058, 0.58, 5.8, 56]}, "conductivity_over_relaxation_time_by_axis_1e18_per_ohm_m_s": {"a": {"300 K": [0.058, 0.58, 5.9, 58], "600 K": [0.059, 0.59, 5.9, 57], "900 K": [0.058, 0.58, 5.8, 56]}, "c": {"300 K": [0.058, 0.58, 5.8, 58], "600 K": [0.058, 0.58, 5.8, 57], "900 K": [0.058, 0.58, 5.8, 55]}}, "undoped_seebeck_coefficient_microvolt_per_K": {"900 K": -110}, "undoped_seebeck_coefficient_with_scattering_by_density_of_states_microvolt_per_K": {"900 K": -418}, "undoped_seebeck_coefficient_by_axis_microvolt_per_K": {"a": {"900 K": -104}, "c": {"900 K": -122}}, "undoped_conductivity_over_relaxation_time_1e18_per_ohm_m_s": {"900 K": 0.00014}, "undoped_conductivity_over_relaxation_time_by_axis_1e18_per_ohm_m_s": {"a": {"900 K": 0.00014}, "c": {"900 K": 0.00014}}, "undoped_carriers_of_each_sign_per_cm3": {"900 K": 1100000000000000.0}, "fermi_level_below_the_valence_band_top_eV": {"300 K": [-0.09, -0.02, 0.05, 0.25], "600 K": [-0.24, -0.12, 0.01, 0.24], "900 K": [-0.41, -0.23, -0.05, 0.22]}, "conductivity_mass_in_electron_masses": {"300 K": [0.48, 0.48, 0.48, 0.48], "600 K": [0.48, 0.48, 0.48, 0.49], "900 K": [0.49, 0.49, 0.49, 0.5]}, "seebeck_mass_in_electron_masses": {"300 K": [1.4, 1.4, 1.5, 1.5], "600 K": [1.5, 1.5, 1.6, 1.5], "900 K": [1.6, 1.6, 1.6, 1.6]}, "highest_power_factor_over_relaxation_time_1e10_W_per_m_K2_s": {"300 K": 18, "600 K": 49, "900 K": 86}, "doping_at_that_power_factor_per_cm3": {"300 K": 2e+20, "600 K": 4e+20, "900 K": 8e+20}, "seebeck_coefficient_at_that_power_factor_microvolt_per_K": {"300 K": 116, "600 K": 137, "900 K": 141}, "gap_of_these_bands_eV": 1.85}, "structure": {"cell": {"a": 5.117, "c": 10.201}, "sites": [["Be", "4a", 0, 0, 0], ["Si", "4b", 0, 0, 0.5], ["P", "8d", 0.2367, 0.25, 0.125]], "relaxed_in": "r²SCAN", "starting_structure": "a calculated one from the Alexandria database"}, "ground_state": {"method": "r²SCAN", "program": "dft", "energy_above_hull_meV_per_atom": 0, "magnetic_order": "none"}, "notes_on_the_results": {"notes": ["The bands are r²SCAN's, corrected by a fit to HSE06's own levels at 60 k-points. Near the edges the fit misses a point that is left out of it by about 1 meV, on average.", "The bands have a gap of 1.85 eV, against a gap of 1.45 eV in r²SCAN with spin–orbit coupling.", "Within 0.3 eV of their top, the valence bands have maxima at Γ (one valley, shared by 2 bands) and at Γ (one valley, 0.07 eV lower).", "The undoped values hang on the gap, and the coefficient above all on the assumption that electrons and holes have the same relaxation time. At 900 K they hold only for a perfect crystal, since a real one's defects can outnumber so few carriers. At 900 K the coefficient can be tens of μV/K off, since the sums count no state over 18 kT from the Fermi level. At 300 and 600 K the gap is too wide for the sums to give them."], "on_the_method": {"known_error": "In our only tests with gaps over 1 eV in r²SCAN, on three oxides and TiCoSb, whose gaps reach 2.2 eV, it fell short of all 14 measured coefficients, typically by a third."}}, "run_times": {"this_property": ["r²SCAN+SOC single point with band energies, 4 runs (8 atoms, 75 k-points): from 9 s (bands at 38 k-points) to 22 s (bands at 196 k-points) on 16 vCPUs (AMD EPYC), summing to 59 s.", "r²SCAN+SOC single point with band energies (8 atoms, 75 k-points, bands at 12 k-points): 12 s on 4 vCPUs (AMD EPYC).", "Gaussian-process model of a hybrid's correction to the bands, 3 runs: 1 to 3 s each on 4 vCPUs, summing to 6 s.", "HSE06+SOC single point with band energies, 2 runs (8 atoms, 75 k-points, light settings): 67 s (bands at 20 k-points) and 83 s (bands at 28 k-points) on 16 vCPUs (AMD EPYC).", "BoltzTraP2, band interpolation and Boltzmann transport (8 atoms, 14 bands, 354 irreducible k-points): 18 s on 4 vCPUs (Intel Xeon).", "BoltzTraP2, band interpolation and search for valleys (8 atoms, 14 bands, 354 irreducible k-points): 23 s on 4 vCPUs (Intel Xeon).", "Together these used 60 vCPU-minutes."]}}